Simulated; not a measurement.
{"formula": "Ta2MoTe6", "space_group": "C2/m", "property": "Bader charges", "method": {"name": "r²SCAN+rVV10, with Bader's analysis of the density", "program": "our DFT code", "known_error": "In our tests on over 100 crystals, our DFT code's and VASP's mean charges of an element differed by 0.01 e in the median, and by about 0.3 e at most, in perchlorates, where our DFT code's match a calculation with all the electrons."}, "notes": ["Sites are numbered by element in the order of the structure's list, and are given only where an element's atoms differ by 0.05 e or more.", "A Bader charge is not an oxidation state: in a salt it's usually smaller, and in an alloy it also counts how the atoms share the space.", "Our own script averages the atoms' charges, and gives any maximum of the density on a bond between two like atoms of a non-metal or metalloid to those atoms.", "Electrons between the atoms, as in an electride, count as an atom's unless the density has a maximum there.", "The values leave out spin–orbit coupling."], "structure": {"cell": {"a": 17.672, "b": 3.644, "c": 8.149, "beta": 112.21}, "sites": [["Ta", "4i", 0.3566, 0, 0.7224], ["Mo", "2a", 0, 0, 0], ["Te", "4i", 0.1677, 0, 0.0539], ["Te", "4i", 0.1769, 0, 0.561], ["Te", "4i", 0.4895, 0, 0.2515]], "relaxed_in": "r²SCAN+rVV10", "starting_structure": "a calculated one from the Alexandria database"}, "values": {"mean_charges_e": {"Ta": 1.32, "Mo": 0.53, "Te": -0.53}, "charges_of_unlike_sites_e": {"Te1": -0.54, "Te2": -0.58, "Te3": -0.47}, "mean_basin_volumes_Å3": {"Ta": 15.2, "Mo": 16.8, "Te": 32.6}}, "ground_state": {"method": "r²SCAN+rVV10", "program": "our DFT code", "energy_above_hull_meV_per_atom": 21, "magnetic_order": "none"}, "run_times": {"this_property": ["Our DFT code, r²SCAN+rVV10 single point with Bader charges (9 atoms, 405 k-points): 21 s on 16 vCPUs (AMD EPYC)."]}}